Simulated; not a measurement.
{"material": "amorphous Ge₂₃Sb₁₈Se₄₁Te₁₈", "nominal_atomic_percent": {"Ge": 23.0, "Sb": 18.0, "Se": 41.0, "Te": 18.0}, "how_its_cells_were_made": "A learned potential (a NEP) cooled 6 melts of about 100 atoms (starting temperature 1200 K) at 0.7 K/ps, under 0.3 GPa, and another, PET-MAD, annealed them. VASP, in r²SCAN+rVV10 without spin, then relaxed each glass's atoms and volume at 0 K. The melts were cooled under a load, which was chosen to bring six trial glasses near their measured densities. So fast a quench leaves more disorder than a real glass has, and the composition may really crystallise or unmix.", "cell": "Number 3 of 6. One cell's values scatter about the glass's.", "atoms_in_the_cell": {"Ge": 23, "Sb": 18, "Se": 41, "Te": 18}, "structure": {"method": "A learned potential's quench, last relaxed in r²SCAN+rVV10 by our DFT code.", "cubic_cell_side_angstrom": 14.714, "positions_angstrom": {"Ge": [[13.65, 11.36, 8.21], [6.92, 14.0, 5.61], [10.89, 6.9, 3.46], [11.52, 10.87, 13.93], [1.74, 9.26, 13.23], [9.08, 8.16, 7.42], [3.47, 12.59, 0.47], [8.77, 3.36, 12.26], [8.55, 12.85, 11.78], [2.8, 0.98, 3.12], [6.18, 8.63, 8.46], [13.36, 1.61, 3.11], [10.92, 5.21, 6.44], [9.37, 0.15, 13.23], [13.71, 2.73, 6.69], [1.01, 6.24, 0.12], [13.01, 9.02, 13.19], [0.58, 0.13, 2.63], [12.53, 8.62, 6.25], [7.66, 6.94, 11.74], [4.98, 14.33, 11.73], [13.49, 13.86, 5.61], [1.38, 9.57, 5.86]], "Sb": [[3.79, 12.28, 5.02], [9.73, 7.1, 13.59], [5.11, 2.81, 6.09], [11.8, 13.65, 1.48], [9.03, 2.01, 5.53], [7.42, 0.65, 8.96], [14.5, 4.04, 11.95], [5.11, 9.16, 1.62], [5.65, 8.89, 13.55], [6.76, 5.22, 1.11], [8.65, 11.04, 1.52], [2.74, 4.51, 3.34], [1.8, 1.13, 13.06], [13.93, 8.11, 0.94], [2.91, 8.86, 9.25], [2.26, 2.59, 8.83], [9.52, 4.02, 1.3], [11.33, 14.31, 9.41]], "Se": [[9.64, 12.41, 9.67], [10.34, 6.4, 8.39], [10.01, 1.51, 11.2], [11.43, 3.05, 7.39], [4.66, 10.42, 8.12], [7.0, 7.51, 6.5], [11.83, 0.37, 4.46], [0.16, 4.09, 8.22], [13.12, 9.03, 8.49], [0.2, 4.02, 14.55], [8.06, 4.83, 10.59], [11.84, 5.47, 1.81], [3.91, 4.31, 7.94], [3.49, 2.65, 1.62], [12.82, 6.35, 5.49], [2.92, 10.06, 4.07], [10.5, 4.54, 13.61], [14.44, 0.56, 7.29], [14.16, 1.5, 11.88], [1.25, 9.75, 0.77], [9.28, 5.26, 4.77], [3.7, 10.31, 12.47], [7.83, 2.97, 7.65], [9.12, 14.23, 6.46], [4.19, 13.73, 2.75], [14.03, 9.51, 4.62], [11.53, 10.65, 1.57], [10.3, 9.4, 5.8], [2.99, 6.35, 1.5], [5.42, 14.49, 7.41], [5.69, 1.67, 10.7], [8.28, 9.37, 9.31], [1.87, 6.94, 12.71], [12.17, 12.14, 6.51], [0.32, 12.94, 4.06], [6.04, 11.48, 0.8], [14.7, 10.12, 11.9], [2.73, 1.78, 5.33], [13.99, 3.5, 4.42], [6.27, 12.46, 11.02], [4.92, 7.27, 9.91]], "Te": [[7.63, 7.9, 1.89], [2.57, 3.81, 11.37], [4.9, 0.02, 14.29], [2.49, 13.89, 11.11], [11.87, 13.47, 13.34], [13.45, 12.8, 10.34], [9.01, 13.84, 1.68], [6.76, 1.22, 3.85], [5.25, 5.15, 4.39], [12.13, 1.8, 0.88], [2.11, 7.36, 6.93], [5.59, 6.0, 13.3], [6.52, 11.55, 4.89], [1.45, 11.57, 7.56], [0.72, 13.75, 0.27], [8.98, 10.51, 13.35], [7.29, 2.58, 14.26], [11.6, 7.6, 11.57]]}}, "density": {"method": "The volume that VASP's r²SCAN+rVV10 gave after the learned potential's quench.", "known_error": "It was about 4% under the measured density in 32 chalcogenide glasses and films.", "g_per_cm3": 4.9}, "thermal_conductivity": {"method": "Calculated by the harmonic theory of Allen and Feldman, in r²SCAN+rVV10 without spin, by our plane-wave PAW DFT code. That relaxed the cell's atoms again at its volume, to 0.003 eV/Å, and found its force constants by perturbation theory, at 300 eV and Γ. They were interpolated to 4×4×4 wavevectors, with the long-ranged forces of the Born charges. A mode's diffusivity sums its couplings to the others by the heat flux, and we gave that sum's delta function a Gaussian's standard deviation of 0.35 meV, which is four spacings of the lower half of the modes. The modes have Bose–Einstein statistics, and the structure is frozen at every temperature. Anharmonicity, the long free paths of sound waves, any electrons' heat and a film's interfaces are left out.", "known_error": "It usually reads low, and it failed its check on changes. For about 35 chalcogenide glasses and films at room temperature, it gave a median of about 0.75 of the measured value, and 0.6 to 1.15 for eight in ten. Most bulk selenides read about 0.7, as did Ge₂Sb₂Te₅, the best-measured film, while one laboratory's films and two Te-rich glasses mostly read high. It followed the changes among bulk Ge–Ga–Se glasses, but among like tellurides it did worse than assuming none. Other temperatures are unchecked, and many such glasses soften or crystallise below 600 K.", "cautions": ["Some of these results are doubtful; see the notes after them."], "at_300_k_w_per_m_k": 0.149, "along_x_y_and_z_at_300_k_w_per_m_k": [0.169, 0.155, 0.123], "by_temperature_w_per_m_k": {"100 K": 0.138, "150 K": 0.144, "200 K": 0.147, "250 K": 0.148, "300 K": 0.149, "400 K": 0.15, "500 K": 0.15, "600 K": 0.15}, "notes_on_the_results": {"cautions": ["In this cell, some interpolated modes away from Γ are imaginary, and are left out."]}}, "dielectric_response": {"method": "Perturbation theory in r²SCAN+rVV10 by our DFT code, on one shifted k-point, with the ions' part from the harmonic modes at Γ. One soft mode can dominate that part in a cell.", "known_error": "These weren't checked against measurements, and defect levels in a quenched cell's gap can inflate them. In 99 chalcogenide cells the electronic constant was a median 6% above that of a method in VASP, and the static one 9%. In this cell, the program warned that the k-points may be too few for this response.", "electronic_dielectric_constant": 11.9, "static_dielectric_constant": 24.2, "mean_born_charges_e": {"Ge": 2.26, "Sb": 2.39, "Se": -1.67, "Te": -1.46}}, "run_times": ["r²SCAN+rVV10 relaxation, perturbation theory with a field and Allen–Feldman sums in our DFT code (100 atoms): 1,153 s on 16 vCPUs (AMD EPYC)."]}